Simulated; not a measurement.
{"formula": "InSbO4", "space_group": "P2_1/c", "property": "point defect", "of": {"defect": "O vacancy", "site": ["O", "4e", 0.1712, 0.1714, 0.3686]}, "method": {"name": "HSE06 supercell at one k-point, with the atoms held where r²SCAN left them after a search in PBEsol, and corrected for its size", "program": "VASP 6.6.1, with our DFT code for the band gap and the permittivities, and pydefect 0.10.1 for the correction", "known_error": "Seven anion vacancies' levels were 0.5 eV from measured ones on average."}, "notes": ["VASP then ran HSE06 on three of the defect's structures and on the perfect cell, with the atoms held. Those are the states that were stable in r²SCAN or might become so, and the hybrid hasn't tested any other charge. The valence-band top is the perfect cell's highest level, moved by r²SCAN's step from its k-point to the true top, and the gap of 2.7 eV is HSE06's by our DFT code. These values leave out spin–orbit coupling, which hardly changes the ground state's gap.", "The remaining notes are on the crystal's structure and ground state.", "The gap of an oxide of Zn, Cd, In or tetravalent Sn in r²SCAN is often half the real one."], "caution": "Some of these results are doubtful; see the notes after them.", "structure": {"cell": {"a": 5.754, "b": 4.802, "c": 5.691, "beta": 111.22}, "sites": [["In", "2a", 0, 0, 0], ["Sb", "2d", 0.5, 0, 0.5], ["O", "4e", 0.1712, 0.1714, 0.3686], ["O", "4e", 0.3631, 0.7141, 0.6737]], "relaxed_in": "r²SCAN", "starting_structure": "a calculated one from the Alexandria database"}, "values": {"host_band_gap_eV": 2.74, "stable_charges": [2, 0], "further_charges_may_be_stable": true, "transition_levels": [{"charges": "+2/0", "above_valence_band_eV": 2.02, "below_conduction_band_eV": 0.72}]}, "ground_state": {"method": "r²SCAN", "program": "our DFT code", "energy_above_hull_meV_per_atom": 0, "magnetic_order": "none"}, "notes_on_the_results": {"notes": ["Charges from +2 to 0 were calculated, in a supercell of 72 atoms whose images lie 9.6 Å apart. There, at one mean-value k-point, away from Γ, VASP relaxed seven defect structures with PBEsol, and then, with r²SCAN, the best at each charge that the defect held. A relaxation stops, often at its first step in the second functional, once it is predicted to gain under 4 meV more in the first or 8 meV in the second, and that gain is counted. One that runs out of steps may have up to 50 meV left. The size correction (after Kumagai and Oba) uses a static permittivity of 9.8 to 13.0 by axis. Of two sites it is on the one that is lowest at a charge of +2, by 0.10 eV in PBEsol. Its other charges were started only there, and on another site its levels may differ.", "As the Fermi level rises through the gap, the defect's charge goes from +2 to 0. (+2/0) lies 2.02 eV above the valence-band top and 0.72 eV below the conduction-band bottom. It takes more than one electron at once, but there the charge +1 lies 0.02 eV higher, so near that a negative U isn't shown. No negative state was found to be stable in the gap.", "Counting from the valence-band top, the study from r²SCAN's energies, in the same gap, has (+2/+1) at 1.97 eV; (+1/0) at 2.00 eV.", "At a charge of +2, its nearest Sb (at first 1.95 Å away) moves about 0.25 Å outwards, and its 2 nearest In (at first 2.13 Å away) move about 0.2 Å outwards. At a charge of 0, its nearest Sb (at first 1.95 Å away) moves about 0.15 Å inwards, and its 2 nearest In (at first 2.13 Å away) move about 0.1 Å outwards.", "No run was made at a negative charge, since the search stops where PBEsol shows no level of the defect's own for more electrons, so such a state isn't ruled out. Not every starting structure settled in the search for a distortion that traps an electron at a charge of +2, so a lower state at a charge of +1 may have been missed.", "HSE06 often makes so wide a gap too narrow, by a few tenths of an eV or, in the widest, by over 2 eV, so levels may lie further from one edge or both than is given, and one just inside the true gap may be missed."]}, "run_times": {"this_property": ["Our DFT code, r²SCAN single point (12 atoms, 64 k-points): 11 s on 4 vCPUs (AMD EPYC).", "Our DFT code, HSE06 single point (12 atoms, 64 k-points): 28 s on 16 vCPUs (AMD EPYC).", "Our DFT code, r²SCAN single point with band energies (12 atoms, 126 k-points, bands at 4 k-points): 13 s on 4 vCPUs (AMD EPYC).", "Our DFT code, r²SCAN DFPT Γ-point phonons, permittivity and Born charges with their ground state (12 atoms, 96 k-points, further k-points of its own for the field's response): 83 s on 16 vCPUs (AMD EPYC).", "pydefect, finite-size charge corrections, 9 runs: 2 to 3 s each on 4 vCPUs, summing to 20 s.", "Its runs, timed or not, include those on the perfect crystal, and the semilocal search for the defect's structures."]}}